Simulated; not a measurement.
{"formula": "GaSb", "crystal": "GaSb", "space_group": "F-43m", "property": "how much a point defect lowers the lattice thermal conductivity", "of": {"defect": "O between the atoms", "charge": 0, "unpaired_electrons": 0, "masses_amu": {"O": 16.0}, "1e20_per_cm3_as_percent_of_the_atoms": 0.29}, "method": {"programs": "VASP 6.6.1, with our own scripts for the relaxations and force constants", "steps": ["The defect's spin and starting structure were taken from a separate search of ours in VASP, among several structures. By that search's energies in r²SCAN+rVV10, set against HSE06's band edges, this is its stable charge for Fermi levels from 0 to 0.88 eV above the valence-band top, in a gap of 0.88 eV.", "The aim was to relax it in r²SCAN in supercells of 64 and 216 sites, and in HSE06 and PBEsol in 64, and to take its force constants from moving the nearby atoms by ±0.02 Å, for its scattering of phonons. The runs have a cutoff of 420 eV and one k-point, away from Γ, but for r²SCAN's relaxation in the small supercell, which has 4 symmetric ones."], "sites_in_the_supercells": {"small": 64, "large": 216}}, "no_result": "Its force constants in r²SCAN, in the small supercell, leave one distortion unstable, but relaxing along that gained under 1 meV. So either its well is too flat for these force constants to resolve, or the single k-point has softened it, and no harmonic scattering rates can be given.", "structure": {"host": {"cell_in_Å": {"r²SCAN": {"a": 6.136}, "HSE06": {"a": 6.103}, "PBEsol": {"a": 6.127}}, "sites_in_r²SCAN": [["Ga", "4a", 0.0, 0.0, 0.0], ["Sb", "4c", 0.25, 0.25, 0.25]], "starting_structure": "a calculated one from the Materials Project"}}, "run_times": ["r²SCAN relaxation in VASP, 2 runs (65 atoms): 716 to 1,097 s each on 32 vCPUs (AMD EPYC).", "r²SCAN relaxation in VASP, 2 runs (65 atoms): 120 to 152 s each on 16 vCPUs (AMD EPYC).", "r²SCAN force constants in VASP, 2 runs (65 atoms): 2,512 to 3,372 s each on 16 vCPUs (AMD EPYC, Intel Xeon).", "the change in the force constants, and the supercell's stability: 2 s on 4 vCPUs (AMD EPYC)."]}